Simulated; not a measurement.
{"formula": "BaPbTeO6", "space_group": "P312", "property": "Bader charges", "method": {"name": "r²SCAN, with Bader's analysis of the density", "program": "our DFT code", "known_error": "In our tests on over 100 crystals, our DFT code's and VASP's mean charges of an element differed by 0.01 e in the median, and by about 0.3 e at most, in perchlorates, where our DFT code's match a calculation with all the electrons."}, "notes": ["A Bader charge is not an oxidation state: in a salt it's usually smaller, and in an alloy it also counts how the atoms share the space.", "Our own script averages the atoms' charges, and gives any maximum of the density on a bond between two like atoms of a non-metal or metalloid to those atoms.", "The values leave out spin–orbit coupling.", "The remaining notes are on the crystal's structure and ground state.", "The gap in r²SCAN is typically 20 to 30% too narrow, by our tests."], "values": {"mean_charges_e": {"Ba": 1.72, "Pb": 2.16, "Te": 3.38, "O": -1.21}, "mean_basin_volumes_Å3": {"Ba": 26.5, "Pb": 14.3, "Te": 8.7, "O": 16.6}}, "structure": {"cell": {"a": 5.497, "c": 5.728}, "sites": [["Ba", "1a", 0, 0, 0], ["Pb", "1d", "1/3", "2/3", 0.5], ["Te", "1f", "2/3", "1/3", 0.5], ["O", "6l", 0.3952, 0.0318, 0.6971]], "relaxed_in": "r²SCAN", "starting_structure": "a calculated one, made by putting other elements into a structure from the Materials Project or the Crystallography Open Database and relaxing it with the learned potential PET-OMat"}, "ground_state": {"method": "r²SCAN", "program": "our DFT code", "energy_above_hull_meV_per_atom": 0, "magnetic_order": "none"}, "run_times": {"this_property": ["Our DFT code, r²SCAN single point with Bader charges (9 atoms, 7×7×7 k-mesh): 9 s on 4 vCPUs (AMD EPYC)."]}}